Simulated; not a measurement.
{"formula": "Cs2KLuAs2", "space_group": "Ibam", "property": "electric field gradients and quadrupole couplings", "method": {"name": "r²SCAN+rVV10", "program": "dft", "known_error": "In our tests on 74 crystals, 83 quadrupole couplings of various elements lay typically 10% from the measured ones, and within 25% four times in five, though small ones can be far off."}, "notes": ["The gradients are for atoms at rest. Vzz is the tensor's principal value of largest size. A coupling is the size of eQVzz/h, for the isotope's tabulated quadrupole moment Q (Stone, IAEA, INDC(NDS)-0833, 2021).", "Spin–orbit coupling is left out, which can move the gradients at and beside Lu. In our tests it moved some heavy elements' by next to nothing, and Bi's in Bi₂Se₃ by over half.", "The remaining notes are on the crystal's structure and ground state.", "The gap in r²SCAN+rVV10 is typically 20 to 30% too narrow, by our tests."], "caution": "Some of these results are doubtful; see the notes after them.", "structure": {"cell": {"a": 7.663, "b": 16.223, "c": 7.161}, "sites": [["Cs", "8j", 0.2271, 0.1834, 0], ["K", "4a", 0, 0, 0.25], ["Lu", "4b", 0.5, 0, 0.25], ["As", "8j", 0.1959, 0.4073, 0]], "relaxed_in": "r²SCAN+rVV10", "starting_structure": "a guess, made by putting other elements into another crystal's structure, and relaxing or resizing it with learned potentials"}, "values": {"sites": {"Cs": {"Vzz_1e21_V_per_m2": -5.77, "asymmetry": 0.82, "isotope": "133Cs", "quadrupole_coupling_size_MHz": 0.479, "highest_NQR_line_MHz": 0.095}, "K": {"Vzz_1e21_V_per_m2": -3.46, "asymmetry": 0.3, "isotope": "39K", "quadrupole_coupling_size_MHz": 5.05, "highest_NQR_line_MHz": 2.56}, "Lu": {"Vzz_1e21_V_per_m2": -13.3, "asymmetry": 0.11, "isotope": "175Lu", "quadrupole_coupling_size_MHz": 1118, "highest_NQR_line_MHz": 239}, "As": {"Vzz_1e21_V_per_m2": 4.84, "asymmetry": 0.13, "Vzz_axis": "at 86° to its shortest bond (to Lu)", "isotope": "75As", "quadrupole_coupling_size_MHz": 36.4, "highest_NQR_line_MHz": 18.3}}}, "ground_state": {"method": "r²SCAN+rVV10", "program": "dft", "energy_above_hull_meV_per_atom": 0, "magnetic_order": "none"}, "notes_on_the_results": {"notes": ["Among the atoms of As, Vzz lies along 2 different directions.", "By Löwdin's projections, As's p orbital along the axis of Vzz holds 1.38 electrons, and the two across it 1.41 each on average. These counts move charge from anions to cations, so they compare only between sites with like neighbours, and to about 0.03 electron. In our tests an imbalance of under 0.2 electron followed the gradient poorly.", "Where the asymmetry is near 1, Vzz's sign and axis say little."]}, "run_times": {"this_property": ["r²SCAN+rVV10 single point with electric field gradients (12 atoms, 96 k-points): 56 s on 4 vCPUs (Intel Xeon).", "r²SCAN+rVV10 single point (12 atoms, 96 k-points): 66 s on 4 vCPUs (Intel Xeon).", "Together these used 8.1 vCPU-minutes."]}}